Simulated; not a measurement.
{"formula": "MgRhIrSn", "space_group": "F-43m", "property": "relaxed structure and formation energy", "method": {"name": "r²SCAN", "program": "our DFT code", "known_error": "On alloys and other crystals with few anions or none in our tests, it missed measured formation enthalpies by 0.05 eV per atom and volumes by 1.5% on average. Its competing phases and elements may have used one too. Put on one zero, their energies agreed within 0.13 meV per atom in nine of ten, but about one magnetic run in fifty ended in another state."}, "notes": ["A learned potential took the relaxation's first steps, and DFT finished it. No distortion of lower symmetry was looked for, except any that an order of spins or orbitals brings, so the crystal may be unstable against one.", "The values with spin–orbit coupling rest on a further run, with no atom moved. All the others leave it out. In our tests on six compounds, our DFT code and VASP differed by 0.01 eV per atom on average in the coupling's effect on the formation energy.", "The hull is built from a list of measured and predicted phases of these elements, in the same method. Most of those were relaxed by a learned potential and then loosely by DFT, which in a few left the potential's cell as it was.", "In our tests the cohesive energies of 22 transition metals missed by 0.4 eV per atom on average, and a compound carries its elements' errors in proportion.", "The states at the Fermi level are averaged over about 0.1 eV.", "The formation energy is relative to hcp Mg, fcc Rh, fcc Ir and grey Sn.", "Our list of phases has no other structure of this formula, so none was compared.", "r²SCAN puts grey tin, the reference for Sn, about 0.1 eV per atom too far below white tin, the metal (against the real difference in Mehl et al., arXiv:2010.07168). So a metal's formation energy can be about 0.1 eV too high for each Sn atom, as our fit to measured intermetallics also finds, with a wide scatter. That changes its energy above the hull only where elemental Sn is a competing phase."], "structure": {"cell": {"a": 6.298}, "sites": [["Mg", "4a", 0, 0, 0], ["Rh", "4c", 0.25, 0.25, 0.25], ["Ir", "4d", 0.75, 0.75, 0.75], ["Sn", "4b", 0.5, 0.5, 0.5]], "relaxed_in": "r²SCAN", "before_relaxation": {"source": "a calculated one from the Open Quantum Materials Database", "space_group": "F-43m", "cell": {"a": 6.354}, "sites": [["Mg", "4a", 0, 0, 0], ["Rh", "4c", 0.25, 0.25, 0.25], ["Ir", "4d", 0.75, 0.75, 0.75], ["Sn", "4b", 0.5, 0.5, 0.5]]}}, "values": {"formation_energy_eV_per_atom": -0.525, "energy_above_hull_meV_per_atom": 1, "cohesive_energy_eV_per_atom": 4.91, "band_gap_eV": 0.0, "states_at_fermi_level_per_eV_per_atom": 0.44, "unenhanced_sommerfeld_coefficient_mJ_per_K2_per_mol_of_atoms": 1.03, "density_g_per_cm3": 11.65, "volume_Å3_per_atom": 15.61, "magnetic_order": "none", "formation_energy_with_spin_orbit_eV_per_atom": -0.507, "band_gap_with_spin_orbit_eV": 0.0, "states_at_fermi_level_with_spin_orbit_per_eV_per_atom": 0.43, "dimensions_of_bonding": 3, "is_polar": false, "nearest_neighbours_Å": {"Mg–Ir": 2.73, "Rh–Sn": 2.73}, "neighbours": {"Mg": "4 Ir at 2.73 Å, 4 Rh at 2.73 Å and 6 Sn at 3.15 Å", "Rh": "4 Sn at 2.73 Å, 4 Mg at 2.73 Å and 6 Ir at 3.15 Å", "Ir": "4 Mg at 2.73 Å, 4 Sn at 2.73 Å and 6 Rh at 3.15 Å", "Sn": "4 Rh at 2.73 Å, 4 Ir at 2.73 Å and 6 Mg at 3.15 Å"}, "lowest_mixture_of_other_formulas": [{"formula": "MgRh2Sn", "space_group": "Fm-3m", "share_of_atoms": 0.5, "formation_energy_eV_per_atom": -0.668, "structure_is_from": "the Materials Project"}, {"formula": "Mg2Ir3Sn", "space_group": "P-3m1", "share_of_atoms": 0.375, "formation_energy_eV_per_atom": -0.427, "structure_is_by_analogy": true}, {"formula": "IrSn", "space_group": "P6_3/mmc", "share_of_atoms": 0.125, "formation_energy_eV_per_atom": -0.253, "structure_is_from": "the Materials Project"}], "energy_above_that_mixture_meV_per_atom": 1}, "notes_on_the_results": {"notes": ["The relaxed crystal is itself among the listed phases, one from Alexandria.", "No lower state came from starting with parallel or opposed spins. The first, coarse run had moments, which died in the relaxation."]}, "run_times": {"relaxation_and_ground_state": ["The learned potential PET-MAD, first guess at the structure, which DFT may not use (4 atoms): 13 s on 4 vCPUs (AMD EPYC).", "Our DFT code, r²SCAN single point, 7 runs: from 5 s (4 atoms, 8×8×8 k-mesh, light settings) to 20 s (8 atoms, 256 k-points, spin-polarised, light settings) on 4 vCPUs (AMD EPYC), summing to 69 s.", "Our DFT code, r²SCAN relaxation, 3 runs (4 atoms, 4 steps): from 12 s (15×15×15 k-mesh) to 16 s (9×9×9 k-mesh, spin-polarised) on 4 vCPUs (AMD EPYC), summing to 42 s.", "Our DFT code, r²SCAN single point with band energies (4 atoms, 9×9×9 k-mesh, bands at 132 k-points): 10 s on 4 vCPUs (AMD EPYC).", "Our DFT code, r²SCAN single point with density of states (4 atoms, 13×13×13 k-mesh): 10 s on 4 vCPUs (AMD EPYC).", "Our DFT code, r²SCAN+SOC single point with density of states (4 atoms, 13×13×13 k-mesh): 11 s on 16 vCPUs (AMD EPYC).", "Together these used 13 vCPU-minutes."]}}